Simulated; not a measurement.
{"formula": "Ba2Mg3Ga2", "space_group": "C2/m", "property": "electric field gradients and quadrupole couplings", "method": {"name": "r²SCAN", "program": "dft", "known_error": "In our tests on 74 crystals, 83 quadrupole couplings of various elements lay typically 10% from the measured ones, and within 25% four times in five, though small ones can be far off."}, "notes": ["The gradients are for atoms at rest. Vzz is the tensor's principal value of largest size. A coupling is the size of eQVzz/h, for the isotope's tabulated quadrupole moment Q (Stone, IAEA, INDC(NDS)-0833, 2021). A site's number counts its element's sites in the structure's order."], "caution": "Some of these results are doubtful; see the notes after them.", "values": {"sites": {"Ba": {"Vzz_1e21_V_per_m2": 3.48, "asymmetry": 0.1, "isotope": "137Ba", "quadrupole_coupling_size_MHz": 19.9, "highest_NQR_line_MHz": 9.95}, "Mg1": {"Vzz_1e21_V_per_m2": -2.91, "asymmetry": 0.05, "isotope": "25Mg", "quadrupole_coupling_size_MHz": 14.0, "highest_NQR_line_MHz": 4.2}, "Mg2": {"Vzz_1e21_V_per_m2": 1.92, "asymmetry": 0.52, "isotope": "25Mg", "quadrupole_coupling_size_MHz": 9.26, "highest_NQR_line_MHz": 2.65}, "Ga": {"Vzz_1e21_V_per_m2": 5.21, "asymmetry": 0.11, "Vzz_axis": "at 62° to its shortest bond (to Mg)", "isotope": "69Ga", "quadrupole_coupling_size_MHz": 21.5, "highest_NQR_line_MHz": 10.8}}}, "structure": {"cell": {"a": 11.806, "b": 4.769, "c": 7.672, "beta": 102}, "sites": [["Ba", "4i", 0.3883, 0, 0.6294], ["Mg", "2a", 0, 0, 0], ["Mg", "4i", 0.3053, 0, 0.1007], ["Ga", "4i", 0.1208, 0, 0.7373]], "relaxed_in": "r²SCAN", "starting_structure": "a calculated one from the Alexandria database"}, "ground_state": {"method": "r²SCAN", "program": "dft", "energy_above_hull_meV_per_atom": 45, "magnetic_order": "none"}, "notes_on_the_results": {"notes": ["By Löwdin's projections, Ga's p orbital along the axis of Vzz holds 0.96 electrons, and the two across it 1.07 each on average. These counts move charge from anions to cations, so they compare only between sites with like neighbours, and to about 0.03 electron. In our tests an imbalance of under 0.2 electron followed the gradient poorly.", "At Ba, Mg1 and Mg2, a coarser mesh of k-points may change the gradient by up to a quarter, or by 0.04 × 10²¹ V/m² where it is small."]}, "run_times": {"this_property": ["r²SCAN single point with electric field gradients, 2 runs (7 atoms): 10 s (972 k-points) and 18 s (1,944 k-points) on 16 vCPUs (AMD EPYC).", "r²SCAN single point (7 atoms, 512 k-points): 14 s on 16 vCPUs (AMD EPYC).", "Together these used 11 vCPU-minutes."]}}